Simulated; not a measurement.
{"subject": "Diffusion of one Ni adatom at an A step (with a square microfacet) of Ag(111)", "series": ["Adatoms at an A step (with a square microfacet) of Ag(111), in which the adatom changes", "Ni adatoms at an A step (with a square microfacet) of metals' close-packed faces, in which the substrate's metal changes"], "substrate": "The cell has Ag₈₀ and one adatom, in 11.53 × 11.89 Å at 90°, and is 24.9 Å high. It was cut from the fcc crystal (a = 4.077 Å in r²SCAN+rVV10), with close-packed rows along x, and its lowest 40 atoms are held. The slab is the vicinal (3 2 2) face, whose straight steps have no kinks and lie only four or five rows apart. The clean slab was relaxed in each semilocal method, also from one random shake, which found nothing lower by over 0.02 eV. No other reconstruction was tried, whatever the real face does.", "method": {"r²SCAN+rVV10": "Plane-wave PAW in the DFT code, with a cutoff of 510 eV (the middle of a smooth one), 3 × 3 k-points centred on Γ, Gaussian smearing of 0.15 eV extrapolated to zero, and a dipole correction. Spin is collinear, with a free moment. Each site and saddle is converged to 0.03 eV/Å on DFT's own forces, and each saddle's DFT curvature along its path is negative or nearly zero, unless a doubt says otherwise. Forces had an SCF tolerance of 1e-6 eV an atom, which is looser than the default. Each energy had the default, and the program's search for lower electronic states.", "PBEsol": "Converged in the same way at its own lattice constant (-0.6%), with a cutoff of 420 eV. Its points began at r²SCAN+rVV10's, and it had no search of its own for other sites or paths.", "RPBE": "Converged in the same way at its own lattice constant (+3.3%), with a cutoff of 420 eV. Its points began at r²SCAN+rVV10's, and it had no search of its own for other sites or paths.", "search": "The learned potential PET-OMat-S v1.0.0, corrected to this case's 29 r²SCAN+rVV10 points, proposed the structures. From 19 unlike places it found 7 sites and traced 4 paths between sites, and 3 exchanges with one surface atom, of which DFT followed the lowest if it came within about 0.6 eV of the hops. Every energy here is DFT's, but which sites a saddle joins, and the stability of each point in other directions, rest on that corrected potential.", "left_out": "The energies have no zero-point or thermal part, and no spin–orbit coupling. The cell is neutral, and the surface has no defects but those named."}, "known_errors": ["Against 5 measured barriers along steps, r²SCAN+rVV10's median error is 35% (0.27 eV), and against 10 measured Ehrlich–Schwoebel barriers it is 0.15 eV (120% of their mean size), with 0.68 eV the worst. PBEsol's are 39% and 136%, and RPBE's 30% and 98%. Always guessing the median measured value would err by 18% and 0.05 eV (44%), so both miss our marks. It was noticed afterwards that one measured descent probably counts from a trap at the step's brink. Counted so, r²SCAN+rVV10's median error falls to 0.10 eV (85%), which still misses. Real steps have kinks, at which descent can be easier. On flat faces, mostly of metals, r²SCAN+rVV10's barriers have a median error of 26% against 87 measurements, which misses our mark of 20%.", "Against 26 measured adsorption energies of metal atoms, nearly all on metals, r²SCAN+rVV10's median error is 26% (0.53 eV; always guessing the measured median gives 15%), and it binds too strongly in 21. That misses our mark of 10%.", "A harder search from other starts, begun on another potential, was made for 7 random cases of this sort (1 slower one had not ended, and may do worse). It changed none of 27 barriers by over 0.03 eV, and 1 more had a value in only one of the searches. Rearranged structures are only met by chance, and it met one over 0.1 eV below the usual search's lowest in none of those cases.", "In 4 random cases at steps, one more layer with a finer k-mesh and more vacuum changed barriers by a mean of 0.02 eV (4% of their mean size) and at most 0.05 eV, and adsorption energies by a mean of 0.01 eV (1% or less of their mean size) and at most 0.01 eV. It changed one case's Ehrlich–Schwoebel barriers by more, from +0.09 to -0.06 eV by a hop, and from -0.07 to -0.16 by exchange. Wider terraces weren't tried. "], "meanings": "An adsorption energy is from the clean slab and the free atom, and is negative where the atom binds. The terrace's hop runs along the step, between the first and second rows behind the edge's own. A barrier for descending counts from the lowest site at the brink, or from the terrace's if the brink has none. An Ehrlich–Schwoebel barrier is the descent's saddle less that of the terrace's hop. In an exchange the adatom takes the place of an atom of the edge, and pushes it out to the step's foot. Exchange on the terrace and along the foot isn't covered, though on some (100) faces it is the terrace's easier move.", "energies_eV": {"barrier for hopping on the terrace": {"r²SCAN+rVV10": 0.078, "PBEsol": 0.083, "RPBE": 0.062}, "barrier for hopping along the step's foot": {"r²SCAN+rVV10": 0.417, "PBEsol": 0.558, "RPBE": 0.44}, "barrier for descending by a hop": {"r²SCAN+rVV10": 0.476, "PBEsol": 0.729, "RPBE": 0.479}, "Ehrlich–Schwoebel barrier, by a hop": {"r²SCAN+rVV10": 0.411, "PBEsol": 0.634, "RPBE": 0.394}, "barrier for descending by exchange": {"r²SCAN+rVV10": 0.205, "PBEsol": 0.207, "RPBE": 0.139}, "Ehrlich–Schwoebel barrier, by exchange": {"r²SCAN+rVV10": 0.14, "PBEsol": 0.112, "RPBE": 0.055}, "energy at the step's foot, from the terrace": {"r²SCAN+rVV10": -0.701, "PBEsol": -0.851, "RPBE": -0.636}, "adsorption energy at the step's foot": {"r²SCAN+rVV10": -3.319, "PBEsol": -3.957, "RPBE": -2.718}}, "agreement_between_methods": ["The barrier for hopping along the step's foot spans 0.141 eV among these 3 methods, or 30% of their mean size.", "The adsorption energy at the step's foot spans 1.239 eV among these 3 methods, or 37% of their mean size.", "Of descent by a hop and descent by exchange, descent by exchange is lower in r²SCAN+rVV10, PBEsol and RPBE.", "They agree on the sign of each energy that more than one of them gives."], "rates_per_second": {"about": "At 25, 100, 250 and 400 °C, for crossing one copy of that saddle from the site that its barrier counts from, by transition-state theory with no tunnelling or recrossing. Every method takes r²SCAN+rVV10's prefactors, which treat the adatom alone, on a held slab, as a quantum harmonic oscillator. The prefactors haven't been checked against measurements, and an error of 0.1 eV in a barrier changes a rate 49-fold at 25 °C and 5.6-fold at 400 °C.", "hopping on the terrace": {"prefactor": "2.1e12, 2.1e12, 2.1e12, 2.1e12 (from vibrations of 2.7, 3.0 and 5.2 THz at the site, and 3.9 and 5.3 THz across the saddle)", "note": "The barrier is under 3 kT from 25 °C in RPBE, and from 100 °C in r²SCAN+rVV10 and PBEsol. The motion is then no longer by separate hops, and the rate is only a scale.", "r²SCAN+rVV10": "9.9e10, 1.8e11, 3.6e11, 5.4e11", "PBEsol": "8.1e10, 1.6e11, 3.3e11, 4.9e11", "RPBE": "1.8e11, 3.0e11, 5.2e11, 7.1e11", "fastest_over_slowest": "2.3, 1.9, 1.6, 1.4"}, "hopping along the step's foot": {"prefactor": "4.3e12, 4.3e12, 4.3e12, 4.3e12 (from vibrations of 3.9, 3.9 and 4.8 THz at the site, and 3.2 and 5.3 THz across the saddle)", "r²SCAN+rVV10": "3.9e5, 1.0e7, 4.1e8, 3.2e9", "PBEsol": "1.6e3, 1.2e5, 1.8e7, 2.8e8", "RPBE": "1.6e5, 4.9e6, 2.5e8, 2.2e9", "fastest_over_slowest": "2.4e2, 80, 23, 11"}, "descending by a hop": {"prefactor": "2.3e12, 2.3e12, 2.3e12, 2.3e12 (from vibrations of 2.9, 2.9 and 5.2 THz at the site, and 3.6 and 5.2 THz across the saddle)", "r²SCAN+rVV10": "2.1e4, 8.6e5, 6.0e7, 6.3e8", "PBEsol": "1.1e0, 3.3e2, 2.2e5, 8.1e6", "RPBE": "1.9e4, 7.9e5, 5.6e7, 6.0e8", "fastest_over_slowest": "1.9e4, 2.6e3, 2.7e2, 78"}, "descending by exchange": {"prefactor": "2.1e12, 2.1e12, 2.1e12, 2.1e12 (assumed to be that for hopping on the terrace, so these rates may be tenfold off or more)", "note": "The barrier is under 3 kT from 400 °C in RPBE. The motion is then no longer by separate hops, and the rate is only a scale.", "r²SCAN+rVV10": "7.0e8, 3.5e9, 2.2e10, 6.0e10", "PBEsol": "6.5e8, 3.3e9, 2.1e10, 5.8e10", "RPBE": "9.2e9, 2.7e10, 9.4e10, 1.9e11", "fastest_over_slowest": "14, 8.3, 4.5, 3.2"}}, "sites_and_saddles_in_r²SCAN+rVV10": {"terrace site": {"nearest_neighbours_A": "2 Ag at 2.52, 1 Ag at 2.56", "distance_beyond_the_edge's_row_A": -4.18, "height_over_the_edge's_row_A": 1.95, "most_displaced_atom_of_the_slab": "Ag, by 0.06 Å", "adatom's_Bader_charge_e": 0.13, "adatom's_Hirshfeld_moment_muB": 1.11, "cell's_moment_muB": 1.03, "change_in_the_work_function_eV": -0.18, "atoms_around_the_adatom_A": "Ni 0.00 0.00 0.00; Ag 1.49 0.36 -2.00; Ag -1.49 0.36 -2.00; Ag 0.00 -2.10 -1.47; Ag 0.00 2.75 -2.40; Ag 2.88 -2.06 -1.46; Ag -2.88 -2.07 -1.46"}, "saddle on the terrace": {"energy_over_the_terrace_site_eV": 0.078, "nearest_neighbours_A": "2 Ag at 2.47, 1 Ag at 2.89, 1 Ag at 2.97", "distance_beyond_the_edge's_row_A": -3.65, "height_over_the_edge's_row_A": 1.91, "most_displaced_atom_of_the_slab": "Ag, by 0.18 Å", "adatom's_Bader_charge_e": 0.12, "adatom's_Hirshfeld_moment_muB": 1.11, "cell's_moment_muB": 1.03, "change_in_the_work_function_eV": -0.16, "adatom's_rough_share_of_the_motion_along_the_path": 0.96, "atoms_around_the_adatom_A": "Ni 0.00 0.00 0.00; Ag -0.76 0.95 -2.15; Ag 0.82 -1.68 -1.62; Ag -2.04 -1.47 -1.42; Ag 2.10 0.83 -1.93; Ag -0.69 -3.98 -1.13; Ag 0.74 3.30 -2.51; Ag -3.60 0.89 -2.04"}, "site at the brink": {"energy_over_the_terrace_site_eV": 0.013, "nearest_neighbours_A": "2 Ag at 2.53, 1 Ag at 2.54", "distance_beyond_the_edge's_row_A": -1.57, "height_over_the_edge's_row_A": 1.93, "most_displaced_atom_of_the_slab": "Ag, by 0.06 Å", "adatom's_Bader_charge_e": 0.11, "adatom's_Hirshfeld_moment_muB": 1.11, "cell's_moment_muB": 1.07, "change_in_the_work_function_eV": -0.17, "atoms_around_the_adatom_A": "Ni 0.00 0.00 0.00; Ag 1.47 0.51 -1.99; Ag -1.48 0.51 -1.98; Ag -0.01 -1.99 -1.58; Ag 2.87 -1.90 -1.56; Ag -2.88 -1.91 -1.56; Ag 0.00 2.90 -2.44"}, "saddle of the descent by a hop": {"energy_over_the_terrace_site_eV": 0.488, "nearest_neighbours_A": "2 Ag at 2.48", "distance_beyond_the_edge's_row_A": 1.13, "height_over_the_edge's_row_A": 1.65, "most_displaced_atom_of_the_slab": "Ag, by 0.05 Å", "adatom's_Bader_charge_e": 0.08, "adatom's_Hirshfeld_moment_muB": 1.23, "cell's_moment_muB": 1.19, "change_in_the_work_function_eV": -0.1, "adatom's_rough_share_of_the_motion_along_the_path": 0.97, "atoms_around_the_adatom_A": "Ni 0.00 0.00 0.00; Ag -1.49 0.77 -1.83; Ag 1.49 0.77 -1.83; Ag 0.00 3.18 -2.22; Ag 1.44 -1.44 -3.64; Ag -1.44 -1.44 -3.64"}, "saddle of the descent by exchange": {"energy_over_the_terrace_site_eV": 0.218, "nearest_neighbours_A": "1 Ag at 2.46, 1 Ag at 2.48, 1 Ag at 2.62, 1 Ag at 2.71", "distance_beyond_the_edge's_row_A": -0.8, "height_over_the_edge's_row_A": 1.28, "most_displaced_atom_of_the_slab": "Ag, by 1.19 Å, with its neighbours 1 Ni at 2.46, 1 Ag at 2.61, 1 Ag at 2.71, 1 Ag at 2.91 Å", "adatom's_Bader_charge_e": 0.1, "adatom's_Hirshfeld_moment_muB": 1.06, "cell's_moment_muB": 1.04, "change_in_the_work_function_eV": -0.02, "adatom's_rough_share_of_the_motion_along_the_path": 0.38, "atoms_around_the_adatom_A": "Ni 0.00 0.00 0.00; Ag -0.89 -2.08 -0.96; Ag 1.16 1.52 -1.57; Ag -1.74 1.33 -1.44; Ag 2.33 -0.97 -1.00; Ag -3.36 -0.98 -1.00; Ag 1.04 -0.81 -3.43; Ag -1.78 -0.82 -3.42"}, "site at the step's foot": {"energy_over_the_terrace_site_eV": -0.701, "nearest_neighbours_A": "1 Ag at 2.53, 1 Ag at 2.54, 2 Ag at 2.64, 1 Ag at 2.71", "distance_beyond_the_edge's_row_A": 2.27, "height_over_the_edge's_row_A": -0.3, "most_displaced_atom_of_the_slab": "Ag, by 0.11 Å", "adatom's_Bader_charge_e": 0.13, "adatom's_Hirshfeld_moment_muB": 1.02, "cell's_moment_muB": 1.02, "change_in_the_work_function_eV": -0.01, "atoms_around_the_adatom_A": "Ni 0.00 0.00 0.00; Ag 1.52 0.06 -2.03; Ag -1.52 0.06 -2.03; Ag -1.44 2.21 -0.11; Ag 1.44 2.21 -0.11; Ag 0.00 -2.31 -1.42; Ag 0.00 2.52 -2.53; Ag -2.88 -2.37 -1.50; Ag 2.89 -2.38 -1.50"}, "saddle along the step's foot": {"energy_over_the_terrace_site_eV": -0.284, "nearest_neighbours_A": "1 Ag at 2.44, 1 Ag at 2.67, 1 Ag at 2.71, 1 Ag at 2.72", "distance_beyond_the_edge's_row_A": 2.94, "height_over_the_edge's_row_A": -0.31, "most_displaced_atom_of_the_slab": "Ag, by 0.25 Å", "adatom's_Bader_charge_e": 0.14, "adatom's_Hirshfeld_moment_muB": 1.09, "cell's_moment_muB": 1.07, "change_in_the_work_function_eV": -0.06, "adatom's_rough_share_of_the_motion_along_the_path": 0.82, "atoms_around_the_adatom_A": "Ni 0.00 0.00 0.00; Ag -0.05 0.76 -2.32; Ag 1.38 -1.69 -1.54; Ag -1.47 -1.68 -1.53; Ag -0.04 2.71 -0.26; Ag 2.82 0.71 -2.05; Ag -2.93 0.72 -2.05; Ag 2.82 2.89 -0.25; Ag -2.92 2.89 -0.25"}}, "clean_surface": {"work_function_eV": {"r²SCAN+rVV10": 4.38, "PBEsol": 4.47, "RPBE": 4.13}}, "free_atom": {"moment_muB": {"r²SCAN+rVV10": 2.0, "PBEsol": 2.0, "RPBE": 2.0}}, "notes_on_the_results": {"doubts": ["The methods give the adatom unlike spins at its lowest site, with 1.0 μB in r²SCAN+rVV10, 0.0 μB in PBEsol and 0.4 μB in RPBE."]}, "run_times": ["r²SCAN+rVV10 relaxation of a bulk metal in the DFT code (1 atoms): 8 s on 8 vCPUs (AMD EPYC).", "r²SCAN+rVV10 relaxation of a clean slab (80 atoms): 582 s on 16 vCPUs (AMD EPYC).", "search for sites and paths on the learned potential PET-OMat-S v1.0.0 (81 atoms): 386 s on 8 vCPUs (Intel Xeon).", "r²SCAN+rVV10 single points that steer the search in the DFT code, 9 runs (81 atoms): 22 to 57 s each on one H100.", "search for sites and paths on the learned potential PET-OMat-S v1.0.0, corrected to the DFT points so far, 2 runs (81 atoms): 250 to 268 s each on 8 vCPUs (AMD EPYC).", "r²SCAN+rVV10 points that settle a minimum, and its search for lower states, in the DFT code, 3 runs (81 atoms): 52 to 96 s each on one H100.", "r²SCAN+rVV10 points that settle a saddle, and its search for lower states, in the DFT code, 4 runs (81 atoms): 70 to 153 s each on one H100.", "r²SCAN+rVV10 single point of a clean slab, with the search for lower states, in the DFT code (80 atoms): 1,205 s on 16 vCPUs (AMD EPYC 9755).", "r²SCAN+rVV10 states of a free atom in the DFT code (1 atoms): 150 s on 8 vCPUs (AMD EPYC).", "r²SCAN+rVV10 single points for the adatom's vibrations in the DFT code, 6 runs (81 atoms): 73 to 137 s each on one H100.", "PBEsol relaxation of a bulk metal in the DFT code (1 atoms): 8 s on 8 vCPUs (AMD EPYC).", "PBEsol relaxation of a clean slab, 2 runs (80 atoms): 45 to 281 s each on 16 vCPUs (AMD EPYC).", "PBEsol single point of a clean slab, with the search for lower states, in the DFT code (80 atoms): 314 s on 16 vCPUs (AMD EPYC).", "PBEsol states of a free atom in the DFT code (1 atoms): 58 s on 8 vCPUs (AMD EPYC).", "PBEsol points that settle a minimum, and its search for lower states, in the DFT code, 3 runs (81 atoms): 32 to 43 s each on one H100.", "PBEsol points that settle a saddle, and its search for lower states, in the DFT code, 4 runs (81 atoms): 36 to 76 s each on one H100.", "RPBE relaxation of a bulk metal in the DFT code (1 atoms): 8 s on 8 vCPUs (AMD EPYC).", "RPBE relaxation of a clean slab, 2 runs (80 atoms): 29 to 292 s each on 16 vCPUs (AMD EPYC).", "RPBE single point of a clean slab, with the search for lower states, in the DFT code (80 atoms): 360 s on 16 vCPUs (AMD EPYC).", "RPBE states of a free atom in the DFT code (1 atoms): 18 s on 8 vCPUs (AMD EPYC).", "RPBE points that settle a minimum, and its search for lower states, in the DFT code, 3 runs (81 atoms): 33 to 37 s each on one H100.", "RPBE points that settle a saddle, and its search for lower states, in the DFT code, 4 runs (81 atoms): 42 to 97 s each on one H100."]}